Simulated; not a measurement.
{"formula": "Y2CoPtO6", "space_group": "P2_1/c", "property": "refractive index and optical absorption", "method": {"name": "r²SCAN+U by independent particles, moved to HSE06's gap, without excitons, local fields, phonons or spin–orbit coupling", "program": "dft", "known_error": "We have no test on magnets, and in our tests on 54 other crystals with direct gaps over 1.2 eV, it missed the refractive index measured below the gap by 3% on average."}, "notes": ["In a magnet one shift for all transitions is crude, and those within an ion's own shell, which colour many such crystals, are missing. If p, d or f levels of Pt form a band edge, spin–orbit coupling mixes them, which can brighten a weak or forbidden transition, though not one that parity forbids, and can shrink the spread between polarisations.", "The onsets share the error of HSE06's gap. In our tests on 44 magnetic insulators of 3d metals, HSE06 missed the measured gap, mostly an edge of absorption, by 0.7 eV on average, and was usually too wide.", "Coordinates of k are in the reciprocal axes of the conventional cell.", "The remaining notes are on the crystal's structure and ground state.", "In our tests on oxides, the gap in r²SCAN with a U missed measured ones by 0.5 eV on average, and was about as often too wide as too narrow.", "r²SCAN+U can choose the wrong magnetic order, or give one to a crystal that really has none."], "values": {"refractive_index_at_long_wavelengths": 2.28, "electronic_permittivity": 5.19, "refractive_index_at_589_nm": 2.37, "refractive_index_at_589_nm_by_polarisation": {"at 9° from c": 2.34, "nearly perpendicular to the bc plane": 2.35, "along b": 2.41}, "birefringence_at_long_wavelengths": 0.055, "birefringence_at_589_nm": 0.062, "abbe_number": 19, "onset_of_direct_absorption_at_1_per_μm_eV": 3.84, "onset_above_band_gap_eV": 0.4, "onset_of_direct_absorption_at_10_per_μm_eV": 4.1, "direct_absorption_at_589_nm_per_μm": 0, "efficiency_of_an_ideal_solar_cell_0.5_μm_thick_by_direct_absorption_percent": 0.3}, "structure": {"cell": {"a": 5.288, "b": 5.739, "c": 9.284, "beta": 124.87}, "sites": [["Y", "4e", 0.2258, 0.0764, 0.7503], ["Co", "2a", 0, 0, 0], ["Pt", "2d", 0.5, 0, 0.5], ["O", "4e", 0.1267, 0.1884, 0.4406], ["O", "4e", 0.259, 0.6968, 0.4383], ["O", "4e", 0.3762, 0.0493, 0.2518]], "relaxed_in": "r²SCAN+U (U = 2.3 eV on Co)", "starting_structure": "a guess, made by putting other elements into a known structure and scaling its cell"}, "ground_state": {"method": "r²SCAN+U", "program": "dft", "energy_above_hull_meV_per_atom": 28, "magnetic_order": "ferromagnetic"}, "notes_on_the_results": {"notes": ["Every transition is moved up by 1.21 eV, which makes the least direct gap 3.58 eV, as in HSE06. The band gap in HSE06 is 3.44 eV, and without a phonon or the flip of a spin nothing is absorbed between the two.", "The transition across r²SCAN+U's least direct gap, at the zone-boundary point k = (0.5, 0.5, −0.5), is forbidden or nearly so: its Kane energy 2|p|²/m is under 0.01 eV. The first transition at that point whose mean Kane energy is 1 eV or more lies 1.93 eV higher.", "Some polarisation reaches 1 per μm at 3.78 eV, and at 3.93 eV all of them do, a spread of 0.14 eV. The first polarisation lies along b and the last nearly perpendicular to the ab plane, 90° apart.", "Up to 11 eV, the mean ε₂, smoothed, has peaks of 7.5 at 4.5 eV, 4.9 at 6.2 eV, 5.7 at 8.1 eV and 5.2 at 9.7 eV."]}, "run_times": {"this_property": ["HSE06 single point with band energies (20 atoms, 36 k-points, bands at 7 k-points, spin-polarised): 97 s on 16 vCPUs (AMD EPYC).", "r²SCAN+U single point with independent-particle optics, 2 runs (20 atoms, 192 k-points, spin-polarised): 1.7 min (1 k-point for the optics, 68 empty bands) and 25 min (94 empty bands) on 16 vCPUs (AMD EPYC).", "Together these used 7.6 vCPU-hours."]}}